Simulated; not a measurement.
{"step": "Si2Cl6* → 2 SiCl3*", "covered_by": "Mo*, 24 in the cell, or 19.4 a nm²", "face": "tetragonal MoSi₂(112)", "about": "Part of a network of reactions for the thermal atomic layer deposition of MoSi2 on itself. The slab was cut from the crystal at rev-vdW-DF2's lattice (a = 3.215, c = 7.867 Å), and is 8.3 Å thick, with its lowest 57% of atoms held and Si outermost. In rev-vdW-DF2 it had the lowest surface energy of 19 endings of 9 low-index faces that aren't polar, each in its smallest cell, at chemical potentials midway between those of the film's equilibria with its two neighbouring solids. In rev-vdW-DF2's tests of this slab with Cl, CO and an adatom, a finer k-mesh than the energies' moved an energy of adsorption by up to 0.02 eV (1.8%), a wider cell (where the site was the same) by 0.03 eV (2.3%), and more held layers by 0.09 eV (7.4%), where the percentages are of those energies' mean size. Its outer atoms shift off their symmetric places, in patterns that lie within 0.02 eV a cell of one another. The film is taken to be this form of the crystal, though it may grow in another, or be amorphous.", "method": "Plane-wave PAW DFT in our DFT code. rev-vdW-DF2 made the structures and vibrations, from starts that learned potentials proposed, and r²SCAN+rVV10, optB88-vdW and RPBE are single points on those structures. optB88-vdW is close kin to rev-vdW-DF2, so their agreement shows little. RPBE has no dispersion, so it binds large fragments too weakly, to the slab and to each other. A star marks what is adsorbed. Energies are electronic, with no zero-point energy unless they say so. PET-MAD ran with D3 dispersion. The slab is Mo24Si60, with its lowest 48 atoms held, in a cell of 1.24 nm² by 30 Å, with a dipole correction. Its k-mesh is 2×2 shifted for structures and 3×3 for energies, which are extrapolated from a Gaussian smearing of 0.2 eV. Each energy had a search for lower electronic states. rev-vdW-DF2's also tested for a magnet, and the other methods have spin only where it found one. In a bond or a structure the slab's atoms are marked (s) and the layer's (l), and z is from the slab's highest atom under the layer alone. Atoms count as bonded within 1.22 times the sum of their covalent radii plus 0.1 Å, and hollows of different stacking aren't told apart. Wavenumbers are with the slab held still, so by the reduced mass the stretch of a bond to one of its atoms is too low, by up to about half where that atom is much the lighter. The layer is held still too, so the stretch of a heavy atom's bond to one of its light atoms can be several times too low. The layer serves as the surface. Its atoms stay near their places in the lowest arrangement found in which all touch the slab, and none of the slab's moves by over about 1.8 Å. Each energy is taken against that layer alone. Whatever the equation names is added to the whole layer. Whether such a layer would form, or last at a process's temperature, isn't tested here. Each reactant and product is at its lowest found, in a cell of its own with the whole layer. But Si2Cl6* was sought by landing the free molecule, so a lower form may lie behind a barrier. A path may pass through such a form, and the values still count from the given one.", "the_layer_alone_in_rev-vdW-DF2": {"copies_by_their_bonds": {"Mo to 1 Si": 9, "Mo to 2 Mo and 5 Si": 6, "Mo to 1 Mo and 2 Si": 3, "Mo to 1 Mo and 3 Si": 3, "Mo to 2 Si": 3}, "contacts_of_bonding_length_between_copies": {"Mo–Mo": 73}}, "search": "The learned potential PET-MAD began 18 scans and 40 guesses with the bonds half made, and refined the lowest. DFT tried 2 of its lowest paths, and a lower one may exist. Moves between sites are taken to be faster than the step.", "known_errors": ["Against 15 barriers of small molecules on Ru, Rh, Ir and NiAl, derived from measurements (three are those of functionals that match molecular beams, one of them RPBE), the mean absolute error was 0.41 eV (46% of the mean size) in rev-vdW-DF2, 0.50 (55%) in r²SCAN+rVV10, 0.35 (39%) in optB88-vdW and 0.16 (18%) in RPBE. On average rev-vdW-DF2 put the 7 from the gas 0.56 eV (77%) too low, the 5 splittings on the surface 0.29 eV (31%) too low and the 3 recombinations 0.28 eV (22%) too high. In rev-vdW-DF2, 29 differences between them of over 0.2 eV (0.87 on average) were 58% off, and 86% had the right sign. So rev-vdW-DF2 missed our pass mark (0.2 eV and 25%, with differences under 50% off and 85% right in sign). RPBE met it. Trends between faces are barely tested. No measured case had a halogen, a precursor or a large ligand, or was on Mo or a silicide.", "That check is of clean faces. Among spectators only two values were checked, water's binding among O on Ru and CO's barrier to burning among O on Rh (with 0.44 of a layer, against the measured 0.5), and the mean absolute error was 0.18 eV (20% of the mean size) in rev-vdW-DF2, 0.33 (37%) in r²SCAN+rVV10, 0.18 (21%) in optB88-vdW and 0.27 (30%) in RPBE. These are too few for a pass.", "A lower arrangement may exist. A fragment that is no step's reactant has seldom had such a start.", "Of 161 random states and tops on covered faces, a search twice as long from another seed found one lower by over 0.1 eV for 29 (18%), by 1.12 eV at most, and only a higher one for 25. It found one for 1 of the 2 that had none.", "In 14 random cases with no spin in the narrower cells, VASP's r²SCAN+rVV10 gave the saddles' heights over their two ends within 0.008 eV of this program's on average (1.0% of their mean size), and 0.04 eV at worst."], "outcome": "On the lowest proposed path DFT couldn't converge this step's saddle, so the barrier is only an estimate, which may be too high or too low. The top is no stationary point: DFT relaxed it with its reacting coordinates held where PET-MAD's path was highest, and with springs on any other bond within the adsorbate that was about to part. Its distances from the slab were held too, as a first relaxation slid away from that point or was otherwise unsound. ", "in_rev-vdW-DF2": {"apart": {}, "at_the_top": {"bonds_to_the_slab_Å": {"Cl1–Mo(l)": [2.68], "Cl4–Mo(l)": [2.53], "Cl6–Mo(l)": [2.64]}, "own_bonds_Å": {"Cl1–Si2": 2.14, "Si2–Cl3": 2.06, "Si2–Cl4": 2.13, "Si2–Si5": 2.36, "Si5–Cl6": 2.12, "Si5–Cl7": 2.04, "Si5–Cl8": 2.05}, "bader_charge_e": -0.39, "bader_charges_e": {"Cl1": -0.73, "Si2": 1.9, "Cl3": -0.71, "Cl4": -0.75, "Si5": 2.1, "Cl6": -0.75, "Cl7": -0.74, "Cl8": -0.71}, "work_function_eV": {"the_layer_alone": 4.26, "with_it": 3.9}, "wavenumbers_cm-1": "77i 20 26 36 39 55 62 65 76 91 104 129 145 165 183 188 205 247 379 443 487 495 530 571", "structure_Å": "Cl1 0.00 0.00 5.44; Si2 -1.60 1.32 5.97; Cl3 -1.01 1.98 7.82; Cl4 -1.55 3.10 4.80; Si5 -3.76 0.38 6.21; Cl6 -4.23 -1.42 5.19; Cl7 -5.17 1.77 5.74; Cl8 -3.96 -0.18 8.17; Mo(l) 0.13 -0.32 2.78; Mo(l) -2.51 2.56 2.52; Mo(l) -5.36 -1.16 2.81"}}, "notes": ["Si2Cl6* has no energy on this layer, as no state was found in which both stay whole.", "The clean face's top is no saddle.", "The two faces' tops are bound in unlike ways, so their difference includes a change of path."], "run_times": ["a search for a fragment's layers with the learned potential PET-MAD (112 atoms): 2,851 s on 16 vCPUs (AMD EPYC).", "anneals by molecular dynamics, and relaxations with a learned potential, and not DFT (108 atoms): 99 s on one shared H100.", "relaxations with a learned potential, and not DFT (108 atoms): 1 s on one shared H100.", "rev-vdW-DF2 relaxation of a slab in our DFT code, 5 runs (108 atoms): 120 to 332 s each on 16 vCPUs (AMD EPYC, Intel Xeon).", "rev-vdW-DF2 single point on a slab in our DFT code, with a search for lower electronic states, 4 runs (108 to 116 atoms): 24 to 393 s each on 16 vCPUs (AMD EPYC).", "a search for a fragment's poses with the learned potential PET-MAD (116 atoms): 2,054 s on 16 vCPUs (AMD EPYC).", "a search for a step's saddles with the learned potential PET-MAD (116 atoms): 3,596 s on 16 vCPUs (Intel Xeon).", "rev-vdW-DF2 search for a saddle and its ends in our DFT code, with the learned potential PET-MAD choosing the steps (116 atoms): 3,284 s on 16 vCPUs (Intel Xeon).", "r²SCAN+rVV10 single point on a slab in our DFT code, with a search for lower electronic states, 2 runs (108 to 116 atoms): 282 to 566 s each on 16 vCPUs (AMD EPYC, Intel Xeon).", "optB88-vdW single point on a slab in our DFT code, with a search for lower electronic states, 2 runs (108 to 116 atoms): 53 to 78 s each on 16 vCPUs (AMD EPYC).", "RPBE single point on a slab in our DFT code, with a search for lower electronic states, 2 runs (108 to 116 atoms): 80 to 132 s each on 16 vCPUs (AMD EPYC, Intel Xeon).", "rev-vdW-DF2 relaxation of a held top in our DFT code, with the learned potential PET-MAD choosing the steps (116 atoms): 521 s on 16 vCPUs (AMD EPYC).", "rev-vdW-DF2 force constants of an adsorbate by finite differences in our DFT code, 2 runs (116 atoms): 619 to 817 s each on 16 vCPUs (AMD EPYC, Intel Xeon)."]}